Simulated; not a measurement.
{"formula": "VSe2", "space_group": "P6_3/mmc", "property": "refractive index and optical absorption", "method": {"name": "r²SCAN+rVV10 by independent particles, moved to HSE06's gap, without excitons, local fields, phonons or spin–orbit coupling", "program": "dft", "known_error": "We have no test on magnets, and in our tests on 54 other crystals with direct gaps over 1.2 eV, it missed the refractive index measured below the gap by 3% on average."}, "notes": ["In a magnet one shift for all transitions is crude, and those within an ion's own shell, which colour many such crystals, are missing. Local fields would lower the index and the absorption most for light polarised perpendicular to its layers. In our tests on four layered semiconductors, that index less the one within the layers was 0.2 to 0.6 too high, so a large birefringence may be half the real one, and a small one many times too small or of the wrong sign.", "HSE06 can open a false gap in a magnetic chalcogenide, pnictide or intermetallic compound of V, Cr, Fe, Co or Ni that is really a metal, or make a real gap far too wide: in one of our tests three times the measured one.", "The onsets share the error of HSE06's gap. In our tests on 44 magnetic insulators of 3d metals, HSE06 missed the measured gap, mostly an edge of absorption, by 0.7 eV on average, and was usually too wide.", "The remaining notes are on the crystal's structure and ground state.", "Without a U, the gap in r²SCAN+rVV10 of a compound with moments on an open d shell can be several times too narrow.", "r²SCAN+rVV10 can choose the wrong magnetic order, or give one to a crystal that really has none."], "values": {"refractive_index_at_long_wavelengths": 3.92, "electronic_permittivity": 15.4, "refractive_index_at_589_nm": 3.94, "refractive_index_at_589_nm_by_polarisation": {"across c": 4.2, "along c": 3.36}, "birefringence_at_long_wavelengths": 0.717, "birefringence_at_589_nm": 0.84, "abbe_number": null, "onset_of_direct_absorption_at_1_per_μm_eV": 0.89, "onset_above_band_gap_eV": 0.23, "onset_of_direct_absorption_at_10_per_μm_eV": 1.46, "direct_absorption_at_589_nm_per_μm": 40, "efficiency_of_an_ideal_solar_cell_0.5_μm_thick_by_direct_absorption_percent": 18.3}, "structure": {"cell": {"a": 3.338, "c": 12.753}, "sites": [["V", "2b", 0, 0, 0.25], ["Se", "4f", "1/3", "2/3", 0.1261]], "relaxed_in": "r²SCAN+rVV10", "starting_structure": "a calculated one from the Open Quantum Materials Database"}, "ground_state": {"method": "r²SCAN+rVV10", "program": "dft", "energy_above_hull_meV_per_atom": 6, "magnetic_order": "antiferromagnetic"}, "notes_on_the_results": {"notes": ["Every transition is moved up by 0.27 eV, which makes the least direct gap 0.89 eV, as in HSE06. The band gap in HSE06 is 0.66 eV, and without phonons nothing is absorbed between the two.", "The transition across r²SCAN+rVV10's least direct gap, at H, is weak: its Kane energy 2|p|²/m is 0.58 eV, as a mean over polarisations (0.87 across c and 0.00 along c). No transition at that point up to 3.0 eV higher has a mean Kane energy of 1 eV.", "Some polarisation reaches 1 per μm at 0.89 eV, and at 1.42 eV all of them do, a spread of 0.54 eV. By axis, it is first reached at 0.89 eV across c and 1.42 eV along c.", "Up to 8 eV, the mean ε₂, smoothed, has peaks of 14 at 1.8 eV, 19 at 3.8 eV and 3.7 at 7.4 eV.", "Light of 589 nm lies above the direct gap, so the index there is the real part of a complex one, which we haven't tested and which can change fast with the wavelength. The mean index doesn't rise from 656 nm to 486, where it is 3.77 and 3.08, so it has no Abbe number.", "Sunlight (AM1.5G) offers 61.1 mA/cm² above the band gap of 0.66 eV, of which a film 500 nm thick on a mirror, with no reflection at its front, absorbs 52.0 by direct transitions. With only the radiative loss of a perfect absorber with that gap, a film's efficiency would be 18.3%."]}, "run_times": {"this_property": ["HSE06 single point with band energies (6 atoms, 72 k-points, bands at 1 k-point, spin-polarised): 33 s on 16 vCPUs (AMD EPYC).", "PBEsol+U single point, 2 runs (6 atoms, 50 k-points, spin-polarised): 8 to 22 s each on 4 vCPUs (AMD EPYC).", "PBEsol+U search for the lowest filling of the orbitals (6 atoms, 50 k-points, spin-polarised, light settings): 2.7 min on 4 vCPUs (AMD EPYC).", "PBEsol+U single point (6 atoms, 50 k-points, spin-polarised): 8 s on 4 vCPUs (AMD EPYC).", "HSE06 single point (6 atoms, 72 k-points, spin-polarised): 56 s on 16 vCPUs (AMD EPYC).", "r²SCAN+rVV10 single point with independent-particle optics, 2 runs (6 atoms, 363 k-points, spin-polarised): 66 s (1 k-point for the optics, 20 empty bands) and 6.2 min (35 empty bands) on 4 vCPUs (AMD EPYC).", "Together these used 66 vCPU-minutes."]}}